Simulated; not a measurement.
{"formula": "Cs3Au2", "space_group": "Pnma", "property": "Mössbauer parameters", "of": {"nucleus": "197Au"}, "method": {"name": "r²SCAN", "program": "dft", "known_error": "Those of linear gold(I) were 11 to 38% too small, and those of square-planar gold(III) up to 1.9 mm/s off, most of all where the measured one is near zero."}, "notes": ["Spin–orbit coupling is left out, which can move the gradients at and beside Au. In our tests it moved some heavy elements' by next to nothing, and Bi's in Bi₂Se₃ by over half.", "The line was fitted to shifts from −1.47 to +2.45 mm/s, so one outside that range may be further off."], "caution": "Some of these results are doubtful; see the notes after them.", "values": {"sites": {"Au1": {"isomer_shift_mm_per_s": null, "quadrupole_splitting_mm_per_s": -0.52, "Vzz_1e21_V_per_m2": -4.84, "asymmetry": 0.2, "Vzz_axis": "at 57° to its shortest bond (to Cs)"}, "Au2": {"isomer_shift_mm_per_s": null, "quadrupole_splitting_mm_per_s": 0.35, "Vzz_1e21_V_per_m2": 3.34, "asymmetry": 0.09, "Vzz_axis": "along c"}}}, "structure": {"cell": {"a": 14.074, "b": 5.015, "c": 13.757}, "sites": [["Cs", "4c", 0.0431, 0.25, 0.1262], ["Cs", "4c", 0.2312, 0.25, 0.8001], ["Cs", "4c", 0.3828, 0.25, 0.0492], ["Au", "4c", 0.3086, 0.25, 0.5006], ["Au", "4c", 0.4945, 0.25, 0.8117]], "relaxed_in": "r²SCAN", "starting_structure": "a calculated one from the Alexandria database"}, "ground_state": {"method": "r²SCAN", "program": "dft", "energy_above_hull_meV_per_atom": 28, "magnetic_order": "none"}, "notes_on_the_results": {"notes": ["The parameters are for atoms at rest. Velocities are for the γ ray of 77.3 keV. The splitting has the sign of eQVzz, for the ground level's tabulated quadrupole moment Q of +547 mb (Stone, IAEA, INDC(NDS)-0833, 2021). A site's number counts its element's sites in the structure's order.", "At Au1 the isomer shift comes out as +7.68 mm/s.", "At Au2 the isomer shift comes out as +8.24 mm/s.", "At Au2, a coarser mesh of k-points changes the quadrupole splitting by 0.02 mm/s.", "By Löwdin's projections in the DFT code, Au1's d orbitals hold 9.82 electrons, and dxy + dx²−y² − (dxz + dyz)/2 − dz² is 0.00, with z along the axis of Vzz; Au2's d orbitals hold 9.81 electrons, and dxy + dx²−y² − (dxz + dyz)/2 − dz² is +0.01, with z along the axis of Vzz. These counts move charge from anions to cations, so they compare only between sites with like neighbours, and to about 0.03 electron. A positive imbalance makes Vzz more positive, but uneven p orbitals, which aren't counted, often outweigh it.", "The isomer shift is against a source in Pt, from the density at the nucleus by a straight line that is fitted to the measured shifts of 12 sites. It misses those by nearly a fifth of their range, so the shift isn't given as a value."]}, "run_times": {"this_property": ["r²SCAN single point with electric field gradients (20 atoms, 224 k-points): 50 s on 16 vCPUs (Intel Xeon).", "r²SCAN single point with electric field gradients on a coarser k-mesh as a check (20 atoms, 90 k-points): 77 s on 4 vCPUs (Intel Xeon).", "r²SCAN single point (20 atoms, 90 k-points): 55 s on 16 vCPUs (Intel Xeon).", "Together these used 33 vCPU-minutes."]}}